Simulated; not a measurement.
{"formula": "LaMgPt2P2", "space_group": "P-3m1", "property": "Bader charges", "method": {"name": "r²SCAN, with Bader's analysis of the density", "program": "our DFT code", "known_error": "In our tests on over 100 crystals, our DFT code's and VASP's mean charges of an element differed by 0.01 e in the median, and by about 0.3 e at most, in perchlorates, where our DFT code's match a calculation with all the electrons."}, "notes": ["A Bader charge is not an oxidation state: in a salt it's usually smaller, and in an alloy it also counts how the atoms share the space.", "Our own script averages the atoms' charges, and gives any maximum of the density on a bond between two like atoms of a non-metal or metalloid to those atoms.", "Electrons between the atoms, as in an electride, count as an atom's unless the density has a maximum there.", "The values leave out spin–orbit coupling."], "values": {"mean_charges_e": {"La": 1.68, "Mg": 1.67, "Pt": -1.04, "P": -0.63}, "mean_basin_volumes_Å3": {"La": 20.2, "Mg": 5.9, "Pt": 24.3, "P": 19.2}}, "structure": {"cell": {"a": 4.095, "c": 7.788}, "sites": [["La", "1a", 0, 0, 0], ["Mg", "1b", 0, 0, 0.5], ["Pt", "2d", "1/3", "2/3", 0.2873], ["P", "2d", "1/3", "2/3", 0.7421]], "relaxed_in": "r²SCAN", "starting_structure": "a calculated one from the Alexandria database"}, "ground_state": {"method": "r²SCAN", "program": "our DFT code", "energy_above_hull_meV_per_atom": 45, "magnetic_order": "none"}, "run_times": {"this_property": ["Our DFT code, r²SCAN single point with Bader charges (6 atoms, 972 k-points): 16 s on 4 vCPUs (AMD EPYC)."]}}